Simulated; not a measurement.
{"formula": "Sr3Ge2O7", "space_group": "I4/mmm", "property": "shifts of the vibrations at Γ with pressure", "method": {"name": "harmonic modes at Γ, from force constants by perturbation theory in r²SCAN, in cells with 2% less and more volume, with the shape and atoms relaxed", "program": "The DFT code, with our own scripts for the modes and their slopes", "known_error": "In our tests on 14 insulators without moments, half of 62 measured slopes, all under 10 cm⁻¹ per GPa, were met within 0.4, and nine in ten within 1.1."}, "notes": ["A Grüneisen parameter is −d ln ν/d ln V, and a slope is that times the frequency over the bulk modulus, both at zero pressure and 0 K.", "In our tests, two codes' Grüneisen parameters differed by up to 0.15 for lines above 170 cm⁻¹, and mostly by up to 0.4 for those from 90 to 150, and none under 90 was compared. For a line near 90 cm⁻¹ that pressure softens fast, they were −5.9 and −4.4.", "Polar modes are taken at their transverse frequencies.", "The remaining notes are on the crystal's structure and ground state.", "The gap in r²SCAN is typically 20 to 30% too narrow, by our tests."], "values": {"highest_mode_slope_cm-1_per_GPa": 6.2, "highest_mode_gruneisen_parameter": 1.39, "least_gruneisen_parameter_of_modes_from_50_cm-1": 0.73, "modes": [{"frequency_cm-1": 105, "symmetry": "Eg", "allowed_in": "Raman", "gruneisen_parameter": 1.1, "slope_cm-1_per_GPa": 0.7, "kinetic_energy_and_motion": "Sr 67%, Ge 22%"}, {"frequency_cm-1": 124, "symmetry": "Eu", "allowed_in": "infrared", "gruneisen_parameter": 2.0, "slope_cm-1_per_GPa": 1.7, "kinetic_energy_and_motion": "Sr 99%"}, {"frequency_cm-1": 178, "symmetry": "A1g", "allowed_in": "Raman", "gruneisen_parameter": 3.06, "slope_cm-1_per_GPa": 3.6, "kinetic_energy_and_motion": "Sr 74%"}, {"frequency_cm-1": 178, "symmetry": "Eu", "allowed_in": "infrared", "gruneisen_parameter": 2.05, "slope_cm-1_per_GPa": 2.4, "kinetic_energy_and_motion": "Sr 50%, Ge 30%, O 20%"}, {"frequency_cm-1": 183, "symmetry": "Eg", "allowed_in": "Raman", "gruneisen_parameter": 1.8, "slope_cm-1_per_GPa": 2.2, "kinetic_energy_and_motion": "Ge 51%, Sr 32%, O 16%"}, {"frequency_cm-1": 189, "symmetry": "A2u", "allowed_in": "infrared", "gruneisen_parameter": 1.44, "slope_cm-1_per_GPa": 1.8, "kinetic_energy_and_motion": "Sr 94%"}, {"frequency_cm-1": 201, "symmetry": "A2u", "allowed_in": "infrared", "gruneisen_parameter": 2.4, "slope_cm-1_per_GPa": 3.2, "kinetic_energy_and_motion": "Sr 52%, Ge 29%, O 19%"}, {"frequency_cm-1": 239, "symmetry": "A1g", "allowed_in": "Raman", "gruneisen_parameter": 1.27, "slope_cm-1_per_GPa": 2.0, "kinetic_energy_and_motion": "Ge 63%, Sr 24%"}, {"frequency_cm-1": 272, "symmetry": "Eu", "allowed_in": "infrared", "gruneisen_parameter": 2.76, "slope_cm-1_per_GPa": 4.9, "kinetic_energy_and_motion": "O 64%, Ge 36%"}, {"frequency_cm-1": 291, "symmetry": "Eg", "allowed_in": "Raman", "gruneisen_parameter": 2.42, "slope_cm-1_per_GPa": 4.6, "kinetic_energy_and_motion": "O 75%, Ge 24%"}, {"frequency_cm-1": 304, "symmetry": "Eu", "allowed_in": "infrared", "gruneisen_parameter": 1.37, "slope_cm-1_per_GPa": 2.7, "kinetic_energy_and_motion": "O 97%"}, {"frequency_cm-1": 315, "symmetry": "Eu", "allowed_in": "infrared", "gruneisen_parameter": 1.34, "slope_cm-1_per_GPa": 2.8, "kinetic_energy_and_motion": "O 99%"}, {"frequency_cm-1": 316, "symmetry": "Eg", "allowed_in": "Raman", "gruneisen_parameter": 1.2, "slope_cm-1_per_GPa": 2.5, "kinetic_energy_and_motion": "O 99%"}, {"frequency_cm-1": 322, "symmetry": "B2u", "allowed_in": "neither Raman nor infrared", "gruneisen_parameter": 1.04, "slope_cm-1_per_GPa": 2.2, "kinetic_energy_and_motion": "O 100%"}, {"frequency_cm-1": 336, "symmetry": "B1g", "allowed_in": "Raman", "gruneisen_parameter": 1.05, "slope_cm-1_per_GPa": 2.3, "kinetic_energy_and_motion": "O 100%"}, {"frequency_cm-1": 364, "symmetry": "A2u", "allowed_in": "infrared", "gruneisen_parameter": 0.73, "slope_cm-1_per_GPa": 1.7, "kinetic_energy_and_motion": "O 63%, Ge 37%"}, {"frequency_cm-1": 491, "symmetry": "A1g", "allowed_in": "Raman", "gruneisen_parameter": 1.01, "slope_cm-1_per_GPa": 3.3, "kinetic_energy_and_motion": "O 89%"}, {"frequency_cm-1": 558, "symmetry": "A2u", "allowed_in": "infrared", "gruneisen_parameter": 1.59, "slope_cm-1_per_GPa": 5.8, "kinetic_energy_and_motion": "O 97%; stretches Ge–O"}, {"frequency_cm-1": 606, "symmetry": "A1g", "allowed_in": "Raman", "gruneisen_parameter": 1.01, "slope_cm-1_per_GPa": 4.0, "kinetic_energy_and_motion": "O 85%; stretches Ge–O"}, {"frequency_cm-1": 610, "symmetry": "Eu", "allowed_in": "infrared", "gruneisen_parameter": 2.28, "slope_cm-1_per_GPa": 9.1, "kinetic_energy_and_motion": "O 98%; stretches Ge–O"}, {"frequency_cm-1": 611, "symmetry": "Eg", "allowed_in": "Raman", "gruneisen_parameter": 2.27, "slope_cm-1_per_GPa": 9.1, "kinetic_energy_and_motion": "O 98%; stretches Ge–O"}, {"frequency_cm-1": 679, "symmetry": "A2u", "allowed_in": "infrared", "gruneisen_parameter": 1.39, "slope_cm-1_per_GPa": 6.2, "kinetic_energy_and_motion": "O 97%; stretches Ge–O"}], "bulk_modulus_GPa": 152, "percent_change_of_axes_for_1_percent_of_volume": {"a": 0.34, "c": 0.31}}, "structure": {"cell": {"a": 3.823, "c": 19.938}, "sites": [["Sr", "2a", 0, 0, 0], ["Sr", "4e", 0, 0, 0.1838], ["Ge", "4e", 0, 0, 0.404], ["O", "2b", 0, 0, 0.5], ["O", "4e", 0, 0, 0.3094], ["O", "8g", 0, 0.5, 0.0947]], "relaxed_in": "r²SCAN", "starting_structure": "a calculated one from the Open Quantum Materials Database"}, "ground_state": {"method": "r²SCAN", "program": "dft", "energy_above_hull_meV_per_atom": 76, "magnetic_order": "none"}, "notes_on_the_results": {"notes": ["A separate calculation of its harmonic spectrum, by frozen waves, found no imaginary mode at its own wavevectors."]}, "run_times": {"this_property": ["r²SCAN relaxation in a fixed cell, 5 runs (12 atoms, 256 k-points): from 7 s (1 step) to 11 s (5 steps) on 16 vCPUs (AMD EPYC), summing to 47 s.", "r²SCAN DFPT Γ-point phonons with their ground state, 3 runs (12 atoms, 100 k-points): 10 to 44 s each on 16 vCPUs, summing to 80 s.", "Together these used 34 vCPU-minutes."]}}